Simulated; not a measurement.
{"formula": "HfNi2", "space_group": "Fd-3m", "property": "electric field gradients and quadrupole couplings", "method": {"name": "r²SCAN", "program": "our DFT code", "known_error": "In our tests on 74 crystals, 83 quadrupole couplings of various elements lay typically 10% from the measured ones, and within 25% four times in five, though small ones can be far off."}, "notes": ["The gradients are for atoms at rest. Vzz is the tensor's principal value of largest size. A coupling is the size of eQVzz/h, for the isotope's tabulated quadrupole moment Q (Stone, IAEA, INDC(NDS)-0833, 2021).", "Spin–orbit coupling is left out, which can move the gradients at and beside Hf. In our tests it moved some heavy elements' by next to nothing, and Bi's in Bi₂Se₃ by over half.", "The gradient at Ni is less sure than the known error says. In our repeats of gradients over 0.3 × 10²¹ V/m² that passed our other checks, our DFT code's and VASP's sizes differed by over a quarter at 17 of 48 sites of Ni and 12 of 44 of Ir, against 4% of all others."], "structure": {"origin_choice": 2, "cell": {"a": 6.864}, "sites": [["Hf", "8a", 0.125, 0.125, 0.125], ["Ni", "16d", 0.5, 0.5, 0.5]], "relaxed_in": "r²SCAN", "starting_structure": "a calculated one from the Materials Project"}, "values": {"sites": {"Hf": {"Vzz_1e21_V_per_m2": 0.0}, "Ni": {"Vzz_1e21_V_per_m2": -2.05, "asymmetry": 0.0, "Vzz_axis": "along ⟨111⟩", "isotope": "61Ni", "quadrupole_coupling_size_MHz": 8.04, "highest_NQR_line_MHz": 4.02}}}, "ground_state": {"method": "r²SCAN", "program": "our DFT code", "energy_above_hull_meV_per_atom": 42, "magnetic_order": "none"}, "notes_on_the_results": {"notes": ["By Löwdin's projections, Ni's d orbitals hold 8.79 electrons, and dxy + dx²−y² − (dxz + dyz)/2 − dz² is +0.02, with z along the axis of Vzz. These counts move charge from anions to cations, so they compare only between sites with like neighbours, and to about 0.03 electron. A positive imbalance makes Vzz more positive, but uneven p orbitals, which aren't counted, often outweigh it."]}, "run_times": {"this_property": ["Our DFT code, r²SCAN single point with electric field gradients, 2 runs (6 atoms): 7 s (13×13×13 k-mesh) and 12 s (17×17×17 k-mesh) on 4 vCPUs (AMD EPYC).", "Our DFT code, r²SCAN single point (6 atoms, 10×10×10 k-mesh): 5 s on 4 vCPUs (AMD EPYC).", "Together these used 96 vCPU-seconds."]}}